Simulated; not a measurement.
{"material": "amorphous SiO₂/largely crystalline HfO₂ with an oxide layer of 50% Sm and 50% V", "family": "dipole layers between amorphous silica and largely crystalline hafnia", "design": {"dopant": "Sm", "codopant": "V", "share": 50}, "added_cations_1e14_per_cm2": {"Sm": 3.63, "V": 3.63}, "method": "Learned potentials made this structure. NEP89 quenched the two films, and PET-MAD relaxed them, and then, with every mass set to 25 u, melted the middle of the stack at 5000 K, held it at 3200 K for 4.5 ps, cooled it to 1400 K in 9 ps and then to 100 K, and relaxed it. r²SCAN in our DFT code at 500 eV (PAW, Γ point, dipole correction) then relaxed it for up to 12 steps, towards 0.12 eV/Å. Atoms tagged 0 stayed where the potentials put them, and those tagged 2 moved as one body. The undoped stacks' and crystalline oxides' values were calculated beforehand in our DFT code, with the same PAW files. A threshold shift is the vacuum step of a blank, which is the same stack with a layer of HfO₂, less this stack's. The learned potential is poor for open 4f shells, so it melted Y in place of Sm, and only the DFT relaxation tells the two apart. There Sm is trivalent, with its 4f electrons held in the core, so their levels are left out of the gap.", "check_against_measurements": "This method missed its check: for six elements, differences between mean shifts were 0.32 V off, where 0.25 was allowed and predicting no change gives 0.44. That supports a large change's direction, and not its size. The other quantities are unchecked. No measured shift was compared for Sm. No measured shift was compared for V.", "limits": "There is no silicon channel, gate metal or fixed charge, and the layer was put at the interface by hand. The potentials have no explicit long-range electrostatics. PET-MAD's energies favour large dipoles more than r²SCAN's do, so it probably exaggerates differences between layers. The slab's free faces can set its gap. The melt's height is fixed by an assumed volume for each oxide, which the added thickness mostly repeats.", "note": "This is one small glass. Its step scatters from glass to glass by 0.6 to 1.2 V, depending on the layer, so only the mean of many is a prediction. A state's shares are as our DFT code divides it among the atoms, and another division would give other shares.", "caution": "Some of these results are doubtful; see the notes after them.", "zero_of_the_shifts": "The blank only adds HfO₂ to HfO₂, which should shift nothing, yet its vacuum step lies 0.26 ± 0.05 V from that of the stack with no layer, for an unknown cause. So the zero of these shifts is unsure by about that much, and those from the blank were mostly more negative than the measured ones. This layer's mean shift is negative from the blank and positive from the stack with no layer, so the calculation doesn't show which way it moves a threshold.", "threshold_shift_of_all_cells_V": {"mean": -0.241, "standard_error": 0.066, "cells": 127, "mean_from_the_stack_with_no_layer": 0.026}, "r2SCAN": {"vacuum_step_hafnia_less_silica_eV": -1.308, "slab_gap_eV": 2.363, "highest_filled_state_shares": {"O": 0.94, "Si": 0.01, "Hf": 0.02, "V": 0.02, "Sm": 0.0}, "lowest_empty_state_shares": {"O": 0.27, "Si": 0.0, "Hf": 0.04, "V": 0.69, "Sm": 0.01}, "threshold_shift_V": -0.241, "largest_force_left_eV_per_angstrom": 0.228, "dopants": {"Sm": {"effective_coordination_number": 5.38, "oxygen_bond_angstrom": 2.328, "share_of_its_oxygens_on_Si": 0.21, "share_of_its_oxygens_on_Hf": 0.58}, "V": {"effective_coordination_number": 3.83, "oxygen_bond_angstrom": 1.714, "share_of_its_oxygens_on_Si": 0.19, "share_of_its_oxygens_on_Hf": 0.56}}, "Si_O_Si_bridges": 44, "oxygens_on_one_Si": 8, "O_O_bonds": 0}, "structure_from_the_learned_potentials": {"cell_angstrom": [10.5, 10.5, 30.0], "elements": "O O Si O O O O O O O Si O O O Si Si O O Si Si O O Si Si O O Si O Si Si O Si Si Si Si Si O Si Si O Si O Si O O O O O Si O O O O O O Si O O O O O O O Si O O Si O O O O O Hf O O Hf O O O O O Hf Hf Hf O Hf O O O O Hf O O O Hf O O Hf Hf O O O O O O O Hf O O O Hf Hf Hf O O O O O O O O Hf O O O Hf Hf Hf O Hf O Hf O O Hf O O O O Hf Hf Hf O O V O O O Sm O Sm O O O Sm O O V Sm O O V O O V O O O", "tags": "010111010010110100001001011111000111000000000101000011110111110111111000211212212211112222212211112211211212211121122121221121121222211211221221111111111111111111111111", "positions_angstrom": [[8.918, 8.432, 8.479], [1.207, 8.867, 12.557], [9.775, 1.052, 7.245], [7.885, 10.116, 10.244], [9.66, 8.184, 10.974], [5.588, 0.62, 11.18], [4.837, 8.443, 8.077], [8.083, 6.049, 13.793], [6.283, 1.078, 8.693], [0.777, 1.049, 6.658], [5.76, 7.367, 11.27], [5.702, 6.305, 5.648], [0.994, 9.778, 10.153], [4.876, 6.702, 10.078], [7.134, 6.383, 6.521], [0.764, 8.393, 11.074], [3.78, 4.45, 5.394], [2.109, 9.531, 5.533], [1.842, 8.138, 6.374], [5.511, 2.351, 8.047], [8.915, 7.618, 15.737], [2.535, 3.349, 7.347], [4.111, 5.93, 6.044], [8.213, 3.679, 10.563], [6.579, 3.515, 7.824], [1.438, 6.878, 10.747], [0.679, 0.891, 9.965], [3.379, 5.488, 11.985], [7.587, 6.946, 15.092], [8.416, 8.598, 10.022], [4.159, 5.885, 7.668], [8.142, 3.76, 7.546], [2.794, 3.078, 8.916], [2.196, 9.9, 13.38], [2.093, 5.346, 10.998], [0.185, 3.069, 12.15], [8.94, 2.442, 6.946], [2.239, 0.499, 6.231], [9.228, 8.556, 6.888], [8.087, 7.658, 6.119], [5.133, 6.892, 8.511], [8.111, 5.044, 6.521], [3.501, 2.99, 6.083], [4.367, 2.756, 9.116], [4.866, 2.257, 6.573], [0.355, 1.612, 11.387], [2.849, 6.98, 5.725], [7.216, 4.638, 11.415], [3.508, 9.333, 8.406], [3.264, 0.193, 7.512], [6.653, 6.576, 8.063], [2.259, 8.384, 7.943], [7.188, 7.686, 10.566], [1.363, 4.204, 11.959], [3.225, 0.131, 12.318], [4.37, 10.074, 11.341], [0.204, 7.961, 6.431], [2.377, 4.496, 9.638], [7.603, 2.196, 10.634], [5.88, 6.381, 12.527], [5.022, 8.678, 11.857], [1.428, 0.438, 14.309], [8.663, 4.085, 9.057], [6.855, 0.848, 10.198], [3.654, 9.769, 9.926], [9.544, 3.86, 11.376], [6.96, 5.24, 12.89], [1.914, 1.805, 9.406], [10.316, 2.879, 13.675], [9.102, 10.183, 6.636], [2.8, 1.732, 5.3], [9.939, 0.973, 8.865], [10.366, 7.981, 24.273], [5.233, 9.898, 21.026], [0.767, 10.118, 18.474], [6.866, 2.733, 24.275], [10.212, 1.562, 19.722], [1.619, 4.027, 24.647], [3.366, 1.258, 22.886], [4.992, 4.991, 21.099], [10.364, 9.233, 22.689], [3.366, 2.732, 24.273], [5.271, 2.628, 18.03], [3.434, 9.176, 20.595], [0.96, 8.792, 16.316], [2.036, 8.4, 18.012], [8.616, 1.588, 24.7], [3.366, 6.509, 22.888], [6.867, 6.508, 22.887], [8.615, 9.276, 24.647], [8.616, 5.396, 23.175], [8.181, 3.149, 19.851], [10.367, 6.511, 22.884], [1.615, 1.586, 24.698], [8.518, 1.6, 18.421], [0.84, 4.619, 16.34], [3.678, 7.61, 19.4], [10.088, 3.401, 20.68], [3.366, 7.982, 24.275], [5.116, 1.586, 24.699], [1.705, 0.09, 21.025], [6.323, 7.863, 14.793], [10.366, 1.259, 22.887], [3.196, 10.17, 18.879], [5.935, 4.518, 18.714], [5.117, 6.836, 24.699], [4.293, 7.704, 15.139], [6.865, 9.232, 22.691], [10.365, 3.983, 22.693], [8.935, 5.289, 21.018], [0.092, 6.594, 20.068], [10.243, 9.796, 20.281], [6.868, 7.981, 24.274], [1.303, 8.222, 20.219], [2.62, 3.53, 14.342], [5.112, 4.027, 24.648], [8.613, 4.028, 24.65], [2.997, 7.17, 16.654], [6.866, 1.259, 22.888], [3.817, 2.492, 19.428], [8.618, 6.836, 24.7], [5.116, 0.146, 23.175], [9.163, 8.026, 20.309], [6.747, 6.853, 20.023], [3.366, 3.982, 22.69], [1.928, 1.242, 19.286], [7.174, 8.965, 20.475], [1.615, 0.146, 23.172], [10.486, 4.513, 19.029], [5.116, 5.396, 23.175], [5.115, 9.276, 24.648], [8.615, 0.147, 23.174], [6.866, 3.981, 22.692], [7.242, 3.035, 16.718], [6.917, 4.851, 20.404], [1.614, 9.277, 24.646], [4.907, 8.783, 16.793], [1.554, 5.42, 21.053], [3.366, 9.231, 22.69], [10.366, 2.732, 24.275], [3.184, 4.168, 20.524], [1.615, 5.397, 23.175], [1.615, 6.836, 24.7], [6.273, 9.022, 18.721], [2.852, 5.055, 13.679], [1.611, 2.543, 17.659], [6.904, 5.827, 16.208], [8.478, 10.442, 21.142], [0.943, 2.251, 15.283], [1.552, 6.078, 13.991], [5.37, 6.974, 18.286], [2.744, 4.863, 18.584], [0.592, 6.88, 18.142], [3.18, 8.923, 14.215], [9.546, 9.726, 16.709], [8.73, 10.091, 18.719], [4.873, 3.825, 16.311], [5.839, 10.202, 17.306], [0.568, 6.786, 15.739], [6.508, 4.077, 13.986], [7.194, 10.258, 16.382], [6.408, 4.146, 15.766], [4.774, 1.016, 16.869], [6.522, 1.199, 18.64], [1.317, 4.232, 17.888], [4.154, 5.783, 14.546], [1.618, 2.848, 20.625], [9.629, 1.422, 16.759]]}, "structure_after_r2SCAN": {"cell_angstrom": [10.5, 10.5, 30.0], "elements": "O O Si O O O O O O O Si O O O Si Si O O Si Si O O Si Si O O Si O Si Si O Si Si Si Si Si O Si Si O Si O Si O O O O O Si O O O O O O Si O O O O O O O Si O O Si O O O O O Hf O O Hf O O O O O Hf Hf Hf O Hf O O O O Hf O O O Hf O O Hf Hf O O O O O O O Hf O O O Hf Hf Hf O O O O O O O O Hf O O O Hf Hf Hf O Hf O Hf O O Hf O O O O Hf Hf Hf O O V O O O Sm O Sm O O O Sm O O V Sm O O V O O V O O O", "tags": "010111010010110100001001011111000111000000000101000011110111110111111000211212212211112222212211112211211212211121122121221121121222211211221221111111111111111111111111", "positions_angstrom": [[8.918, 8.432, 8.479], [1.305, 8.719, 12.584], [9.775, 1.052, 7.245], [7.874, 10.135, 10.249], [9.658, 8.241, 11.002], [5.54, 0.621, 11.175], [4.837, 8.443, 8.077], [8.255, 5.971, 13.451], [6.283, 1.078, 8.693], [0.777, 1.049, 6.658], [5.774, 7.387, 11.23], [5.702, 6.305, 5.648], [0.994, 9.825, 10.23], [4.858, 6.722, 10.07], [7.134, 6.383, 6.521], [0.772, 8.402, 11.08], [3.78, 4.45, 5.394], [2.109, 9.531, 5.533], [1.842, 8.138, 6.374], [5.511, 2.351, 8.047], [9.278, 7.472, 15.458], [2.535, 3.349, 7.347], [4.111, 5.93, 6.044], [8.153, 3.672, 10.541], [6.579, 3.515, 7.824], [1.412, 6.915, 10.652], [0.664, 0.921, 9.972], [3.305, 5.536, 11.92], [7.929, 6.958, 14.733], [8.423, 8.626, 10.02], [4.159, 5.885, 7.668], [8.142, 3.76, 7.546], [2.794, 3.078, 8.916], [2.334, 9.625, 13.488], [2.017, 5.377, 10.928], [0.129, 3.101, 12.17], [8.94, 2.442, 6.946], [2.239, 0.499, 6.231], [9.228, 8.556, 6.888], [8.087, 7.658, 6.119], [5.133, 6.892, 8.511], [8.111, 5.044, 6.521], [3.501, 2.99, 6.083], [4.367, 2.756, 9.116], [4.866, 2.257, 6.573], [0.283, 1.677, 11.352], [2.849, 6.98, 5.725], [7.108, 4.766, 11.109], [3.508, 9.333, 8.406], [3.264, 0.193, 7.512], [6.653, 6.576, 8.063], [2.259, 8.384, 7.943], [7.196, 7.704, 10.532], [1.118, 4.315, 11.748], [3.231, 0.028, 12.438], [4.343, 10.06, 11.356], [0.204, 7.961, 6.431], [2.412, 4.514, 9.606], [7.522, 2.207, 10.614], [5.882, 6.39, 12.476], [5.03, 8.677, 11.841], [1.494, 0.009, 14.564], [8.663, 4.085, 9.057], [6.817, 0.844, 10.202], [3.618, 9.764, 9.941], [9.23, 3.733, 11.706], [7.012, 5.245, 12.648], [1.917, 1.811, 9.421], [10.668, 2.822, 13.734], [9.102, 10.183, 6.636], [2.8, 1.732, 5.3], [9.939, 0.973, 8.865], [11.409, 7.682, 24.246], [6.278, 9.62, 20.994], [1.803, 9.864, 18.422], [7.908, 2.435, 24.248], [11.285, 1.219, 19.785], [2.661, 3.728, 24.62], [4.408, 0.959, 22.859], [6.046, 4.699, 21.042], [11.407, 8.934, 22.662], [4.408, 2.433, 24.246], [6.204, 2.516, 17.851], [4.468, 8.908, 20.552], [1.558, 8.218, 16.409], [2.81, 8.031, 18.039], [9.659, 1.289, 24.673], [4.408, 6.21, 22.861], [7.91, 6.209, 22.86], [9.657, 8.978, 24.62], [9.659, 5.097, 23.148], [9.212, 2.838, 19.967], [11.409, 6.212, 22.857], [2.657, 1.287, 24.671], [9.511, 1.236, 18.63], [1.798, 4.336, 16.376], [4.614, 7.292, 19.48], [11.142, 3.053, 20.708], [4.409, 7.684, 24.248], [6.158, 1.287, 24.672], [2.752, -0.216, 20.997], [6.793, 8.0, 14.343], [11.408, 0.961, 22.86], [4.245, 9.902, 18.849], [7.057, 4.306, 18.58], [6.159, 6.537, 24.672], [4.88, 7.691, 15.013], [7.908, 8.933, 22.664], [11.408, 3.684, 22.666], [9.959, 5.024, 21.002], [1.045, 6.286, 20.182], [11.267, 9.506, 20.247], [7.91, 7.682, 24.247], [2.249, 7.933, 20.188], [3.061, 3.442, 13.972], [6.154, 3.728, 24.621], [9.655, 3.729, 24.622], [4.111, 7.116, 16.811], [7.909, 0.96, 22.86], [4.865, 2.274, 19.355], [9.661, 6.537, 24.673], [6.158, -0.153, 23.147], [10.152, 7.755, 20.338], [7.754, 6.65, 19.944], [4.408, 3.684, 22.662], [2.987, 0.944, 19.25], [8.171, 8.708, 20.336], [2.657, -0.152, 23.145], [11.477, 4.122, 19.037], [6.158, 5.098, 23.148], [6.158, 8.978, 24.621], [9.657, -0.152, 23.147], [7.908, 3.682, 22.664], [7.679, 3.165, 16.106], [7.936, 4.642, 20.317], [2.656, 8.978, 24.618], [5.832, 8.765, 16.525], [2.567, 5.115, 21.045], [4.409, 8.932, 22.663], [11.409, 2.433, 24.248], [4.215, 3.872, 20.51], [2.658, 5.098, 23.148], [2.657, 6.537, 24.672], [7.179, 8.88, 18.59], [3.135, 5.083, 13.637], [2.599, 2.263, 17.648], [7.105, 5.919, 15.845], [9.487, 10.203, 21.071], [1.552, 2.204, 15.223], [1.733, 5.878, 14.117], [6.234, 6.791, 18.11], [3.739, 4.606, 18.594], [1.487, 6.434, 18.236], [3.425, 8.722, 14.262], [10.382, 9.685, 16.305], [9.708, 9.736, 18.65], [5.261, 3.75, 16.338], [6.742, 10.061, 17.168], [0.687, 6.314, 15.971], [6.53, 4.053, 13.665], [8.081, 10.128, 16.209], [6.598, 4.185, 15.436], [5.68, 0.903, 16.759], [7.521, 1.153, 18.445], [2.32, 3.94, 17.924], [4.44, 5.783, 14.515], [2.683, 2.543, 20.627], [10.411, 1.399, 16.884]]}, "notes_on_the_results": {"known_limit": "Where our DFT code holds a lanthanide's 4f shell in the core, it uses pslibrary's PAW files with an added f projector. That projector was set by agreement with VASP, so a repeat in VASP isn't wholly independent. "}, "run_times": ["melt and quench of 2 cells with the learned potential PET-MAD, 64 runs (168 atoms): 2,203 to 5,305 s each on 4 vCPUs (AMD EPYC, Intel Xeon).", "r²SCAN relaxation in our DFT code, 128 runs (168 atoms): 153 to 782 s each on 16 vCPUs (AMD EPYC, Intel Xeon).", "HSE06 single point in our DFT code, 4 runs (168 atoms): 536 to 917 s each on 16 vCPUs (AMD EPYC)."]}